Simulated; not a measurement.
{"material": "amorphous SiO₂/largely crystalline HfO₂ with an oxide layer of 50% Lu and 50% Tl", "family": "dipole layers between amorphous silica and largely crystalline hafnia", "design": {"dopant": "Tl", "codopant": "Lu", "share": 50}, "added_cations_1e14_per_cm2": {"Lu": 3.63, "Tl": 3.63}, "method": "Learned potentials made this structure. NEP89 quenched the two films, and PET-MAD relaxed them, and then, with every mass set to 25 u, melted the middle of the stack at 5000 K, held it at 3200 K for 4.5 ps, cooled it to 1400 K in 9 ps and then to 100 K, and relaxed it. r²SCAN at 500 eV (PAW, Γ point, dipole correction) then relaxed it for up to 12 steps, towards 0.12 eV/Å. Atoms tagged 0 stayed where the potentials put them, and those tagged 2 moved as one body. The undoped stacks' and crystalline oxides' values were calculated beforehand in the DFT code, with the same PAW files. A threshold shift is the vacuum step of a blank, which is the same stack with a layer of HfO₂, less this stack's.", "check_against_measurements": "This method missed its check: for six elements, differences between mean shifts were 0.32 V off, where 0.25 was allowed and predicting no change gives 0.44. That supports a large change's direction, and not its size. The other quantities are unchecked. No measured shift was compared for Lu. No measured shift was compared for Tl.", "limits": "There is no silicon channel, gate metal or fixed charge, and the layer was put at the interface by hand. The potentials have no explicit long-range electrostatics. PET-MAD's energies favour large dipoles more than r²SCAN's do, so it probably exaggerates differences between layers. The slab's free faces can set its gap. The melt's height is fixed by an assumed volume for each oxide, which the added thickness mostly repeats.", "note": "This is one small glass. Its step scatters from glass to glass by 0.6 to 1.2 V, depending on the layer, so only the mean of many is a prediction. A state's shares are as the DFT code divides it among the atoms, and another division would give other shares.", "zero_of_the_shifts": "The blank only adds HfO₂ to HfO₂, which should shift nothing, yet its vacuum step lies 0.26 ± 0.05 V from that of the stack with no layer, for an unknown cause. So the zero of these shifts is unsure by about that much, and those from the blank were mostly more negative than the measured ones.", "threshold_shift_of_all_cells_V": {"mean": -0.734, "standard_error": 0.084, "cells": 125, "mean_from_the_stack_with_no_layer": -0.454}, "r2SCAN": {"vacuum_step_hafnia_less_silica_eV": -1.955, "slab_gap_eV": 3.72, "highest_filled_state_shares": {"O": 0.83, "Si": 0.01, "Hf": 0.03, "Lu": 0.06, "Tl": 0.06}, "lowest_empty_state_shares": {"O": 0.38, "Si": 0.0, "Hf": 0.56, "Lu": 0.01, "Tl": 0.05}, "threshold_shift_V": 0.097, "largest_force_left_eV_per_angstrom": 0.113, "dopants": {"Lu": {"effective_coordination_number": 5.19, "oxygen_bond_angstrom": 2.201, "share_of_its_oxygens_on_Si": 0.7, "share_of_its_oxygens_on_Hf": 0.4}, "Tl": {"effective_coordination_number": 5.45, "oxygen_bond_angstrom": 2.815, "share_of_its_oxygens_on_Si": 0.62, "share_of_its_oxygens_on_Hf": 0.5}}, "Si_O_Si_bridges": 41, "oxygens_on_one_Si": 14, "O_O_bonds": 0}, "structure_from_the_learned_potentials": {"cell_angstrom": [10.5, 10.5, 29.0], "elements": "O O Si O Si O O O O O Si Si O O O O O O O Si O O Si O O O O O Si O O O O Si O Si O Si O O Si O O O Si O O O Si O Si Si Si Si Si O O O O O O O O O Si Si Si Si O Si O Si Hf O O O Hf Hf O O O O O O Hf Hf O O O O O O O O O O O O O O O Hf Hf O O Hf Hf O O Hf Hf O O O Hf O O Hf Hf Hf O Hf O O O O O Hf O O Hf Hf O Hf O O O O Hf Hf O O Hf Hf O O O Lu O O Tl Tl O Tl O Lu Lu Tl O Lu", "tags": "0001001101111000001110110011010100000101011001001011111111001111100000001122122121212221211112212222221121111222212211221121211222112111121211121111111111111111", "positions_angstrom": [[3.497, 2.172, 6.193], [4.709, 10.22, 8.52], [0.591, 2.062, 8.555], [7.562, 2.603, 9.288], [2.102, 1.363, 6.203], [1.678, 7.81, 5.095], [0.646, 2.029, 10.153], [3.579, 2.759, 13.6], [9.574, 1.588, 8.211], [8.626, 0.273, 10.301], [6.889, 4.013, 9.655], [9.37, 5.161, 11.251], [5.737, 5.937, 14.47], [1.025, 2.388, 5.538], [9.637, 4.157, 6.286], [4.038, 8.484, 5.747], [7.383, 0.137, 8.162], [5.687, 0.768, 6.353], [4.889, 8.449, 10.558], [4.251, 6.352, 14.859], [7.938, 4.751, 10.637], [10.448, 8.305, 8.828], [4.896, 2.178, 10.127], [5.548, 3.657, 10.479], [1.365, 6.654, 7.476], [8.922, 6.267, 7.906], [8.313, 8.081, 10.016], [2.501, 8.285, 9.639], [2.509, 8.99, 5.853], [10.121, 9.252, 11.861], [2.26, 10.498, 5.328], [3.463, 2.155, 10.951], [4.19, 7.248, 8.124], [8.236, 1.189, 9.03], [9.948, 6.637, 5.56], [6.011, 10.142, 7.494], [7.526, 5.428, 5.866], [4.101, 8.598, 9.2], [5.747, 3.474, 6.268], [6.02, 9.321, 14.055], [4.978, 2.168, 6.807], [9.047, 5.992, 12.594], [10.428, 4.018, 11.631], [4.911, 2.234, 8.45], [9.001, 5.64, 6.415], [7.544, 9.211, 12.149], [5.216, 6.1, 6.228], [1.629, 1.094, 7.751], [0.148, 2.405, 11.653], [0.963, 3.523, 7.915], [7.588, 9.098, 13.81], [9.357, 7.171, 9.177], [3.642, 3.405, 15.097], [3.035, 1.715, 12.474], [8.996, 6.266, 14.156], [3.29, 4.991, 14.968], [8.366, 5.053, 15.088], [1.407, 1.838, 12.552], [6.573, 4.87, 8.321], [2.074, 9.091, 7.406], [5.084, 2.995, 15.75], [5.731, 1.009, 10.85], [3.456, 0.181, 12.86], [1.346, 0.634, 15.153], [8.766, 9.332, 11.017], [6.244, 4.941, 6.714], [4.938, 7.596, 6.756], [1.471, 7.997, 8.401], [6.199, 8.6, 7.028], [1.042, 6.544, 5.877], [1.518, 5.007, 5.593], [0.704, 3.779, 6.312], [10.141, 3.246, 19.858], [2.728, 0.78, 18.113], [6.365, 6.603, 22.09], [9.865, 4.08, 21.9], [6.483, 4.476, 19.626], [8.115, 5.487, 22.382], [8.111, 9.367, 23.836], [8.05, 0.084, 20.141], [6.365, 4.078, 21.898], [4.912, 2.79, 19.26], [2.865, 6.602, 22.091], [10.116, 8.236, 19.149], [4.614, 5.488, 22.382], [1.113, 0.24, 22.368], [8.118, 6.928, 23.902], [1.529, 2.808, 19.864], [9.864, 1.359, 22.082], [10.444, 6.348, 14.892], [0.856, 6.327, 17.393], [4.331, 0.03, 16.027], [8.089, 5.687, 20.216], [4.612, 9.368, 23.84], [4.615, 6.927, 23.905], [6.238, 0.917, 17.804], [6.362, 9.331, 21.886], [4.613, 4.114, 23.851], [9.865, 6.605, 22.08], [4.612, 1.672, 23.896], [9.865, 9.334, 21.884], [6.365, 8.077, 23.472], [2.881, 6.798, 17.73], [4.717, 0.18, 20.233], [2.865, 9.328, 21.886], [9.8, 6.33, 19.196], [0.992, 1.483, 16.858], [2.731, 2.646, 16.255], [2.981, 4.876, 18.185], [1.114, 5.488, 22.381], [9.865, 8.075, 23.467], [1.115, 4.114, 23.853], [1.114, 1.671, 23.899], [6.479, 4.976, 17.809], [2.865, 8.077, 23.473], [2.864, 1.354, 22.08], [0.04, 3.065, 16.102], [0.19, 8.166, 16.339], [9.865, 2.821, 23.48], [6.364, 2.82, 23.478], [8.538, 10.187, 14.482], [6.471, 1.295, 19.687], [8.113, 4.114, 23.854], [9.629, 4.398, 18.334], [2.863, 4.078, 21.897], [8.906, 6.722, 17.182], [9.436, 1.737, 12.432], [4.613, 0.238, 22.366], [1.11, 6.926, 23.902], [6.364, 1.355, 22.084], [4.43, 1.621, 17.117], [3.201, 3.858, 19.772], [8.114, 1.672, 23.9], [2.946, 9.947, 19.643], [3.344, 8.106, 19.143], [10.368, 10.026, 17.244], [0.754, 5.36, 20.214], [1.113, 9.366, 23.838], [10.052, 4.927, 16.43], [8.114, 0.241, 22.367], [0.692, 8.777, 14.523], [4.698, 5.286, 20.301], [9.887, 10.195, 19.274], [2.864, 2.82, 23.476], [2.127, 8.41, 16.673], [4.462, 6.829, 16.477], [8.103, 7.615, 14.402], [2.844, 9.491, 14.871], [1.113, 10.452, 20.252], [10.096, 6.139, 10.198], [6.211, 9.279, 16.568], [1.541, 7.236, 12.353], [10.1, 1.634, 18.615], [6.232, 8.003, 19.798], [3.503, 7.559, 14.107], [5.318, 9.828, 12.005], [10.396, 0.108, 13.58], [7.204, 2.737, 13.775], [7.726, 2.848, 19.831], [6.832, 6.242, 16.271]]}, "structure_after_r2SCAN": {"cell_angstrom": [10.5, 10.5, 29.0], "elements": "O O Si O Si O O O O O Si Si O O O O O O O Si O O Si O O O O O Si O O O O Si O Si O Si O O Si O O O Si O O O Si O Si Si Si Si Si O O O O O O O O O Si Si Si Si O Si O Si Hf O O O Hf Hf O O O O O O Hf Hf O O O O O O O O O O O O O O O Hf Hf O O Hf Hf O O Hf Hf O O O Hf O O Hf Hf Hf O Hf O O O O O Hf O O Hf Hf O Hf O O O O Hf Hf O O Hf Hf O O O Lu O O Tl Tl O Tl O Lu Lu Tl O Lu", "tags": "0001001101111000001110110011010100000101011001001011111111001111100000001122122121212221211112212222221121111222212211221121211222112111121211121111111111111111", "positions_angstrom": [[3.497, 2.172, 6.193], [4.709, 10.22, 8.52], [0.591, 2.062, 8.555], [7.546, 2.594, 9.279], [2.102, 1.363, 6.203], [1.678, 7.81, 5.095], [0.648, 2.081, 10.148], [3.589, 3.111, 13.406], [9.574, 1.588, 8.211], [8.659, 0.297, 10.295], [6.902, 4.013, 9.643], [9.381, 5.212, 11.228], [5.869, 6.339, 14.352], [1.025, 2.388, 5.538], [9.637, 4.157, 6.286], [4.038, 8.484, 5.747], [7.383, 0.137, 8.162], [5.687, 0.768, 6.353], [4.878, 8.488, 10.571], [4.378, 6.778, 14.703], [7.98, 4.734, 10.6], [10.448, 8.305, 8.828], [4.896, 2.202, 10.111], [5.574, 3.67, 10.492], [1.365, 6.654, 7.476], [8.922, 6.267, 7.906], [8.323, 8.104, 10.034], [2.501, 8.295, 9.634], [2.509, 8.99, 5.853], [10.099, 9.304, 11.916], [2.26, 10.498, 5.328], [3.436, 2.251, 10.868], [4.19, 7.248, 8.124], [8.236, 1.189, 9.03], [9.948, 6.637, 5.56], [6.011, 10.142, 7.494], [7.526, 5.428, 5.866], [4.1, 8.608, 9.2], [5.747, 3.474, 6.268], [6.114, 9.47, 14.111], [4.978, 2.168, 6.807], [8.938, 6.031, 12.54], [10.478, 4.121, 11.637], [4.911, 2.234, 8.45], [9.001, 5.64, 6.415], [7.53, 9.323, 12.123], [5.216, 6.1, 6.228], [1.629, 1.094, 7.751], [0.16, 2.509, 11.629], [0.963, 3.523, 7.915], [7.667, 9.279, 13.768], [9.347, 7.191, 9.167], [3.735, 3.824, 14.868], [3.055, 1.925, 12.421], [9.123, 6.449, 14.061], [3.422, 5.414, 14.727], [8.474, 5.39, 15.155], [1.427, 1.968, 12.527], [6.573, 4.87, 8.321], [2.074, 9.091, 7.406], [5.202, 3.41, 15.463], [5.685, 1.026, 10.867], [3.518, 0.435, 12.903], [1.447, 0.992, 15.087], [8.773, 9.368, 11.018], [6.244, 4.941, 6.714], [4.938, 7.596, 6.756], [1.471, 7.997, 8.401], [6.199, 8.6, 7.028], [1.042, 6.544, 5.877], [1.518, 5.007, 5.593], [0.704, 3.779, 6.312], [10.234, 3.663, 19.788], [2.925, 1.357, 18.01], [6.596, 7.294, 21.959], [10.096, 4.771, 21.77], [6.675, 5.09, 19.538], [8.346, 6.179, 22.252], [8.342, 10.058, 23.705], [8.256, 0.723, 20.04], [6.596, 4.77, 21.768], [5.155, 3.439, 19.299], [3.096, 7.294, 21.961], [10.391, 8.782, 18.937], [4.845, 6.18, 22.251], [1.344, 0.931, 22.237], [8.349, 7.619, 23.772], [1.668, 3.49, 19.844], [10.095, 2.051, 21.951], [10.639, 6.456, 14.609], [1.068, 6.82, 17.288], [4.51, 0.473, 15.926], [8.32, 6.313, 20.106], [4.843, 10.059, 23.709], [4.846, 7.618, 23.774], [6.407, 1.568, 17.666], [6.593, 10.022, 21.756], [4.844, 4.805, 23.72], [10.096, 7.297, 21.95], [4.844, 2.363, 23.766], [10.096, 10.025, 21.754], [6.596, 8.769, 23.342], [3.081, 7.348, 17.684], [4.918, 0.8, 20.1], [3.096, 10.02, 21.755], [10.109, 6.861, 19.16], [1.156, 1.93, 16.747], [2.863, 3.106, 16.067], [3.21, 5.392, 18.024], [1.344, 6.179, 22.25], [10.096, 8.767, 23.336], [1.346, 4.805, 23.722], [1.345, 2.363, 23.768], [6.663, 5.555, 17.715], [3.096, 8.768, 23.342], [3.095, 2.046, 21.95], [0.189, 3.517, 16.093], [0.272, 8.689, 16.476], [10.096, 3.513, 23.349], [6.595, 3.512, 23.348], [8.592, 10.382, 14.46], [6.645, 1.921, 19.548], [8.344, 4.805, 23.724], [9.922, 4.95, 18.343], [3.094, 4.77, 21.766], [9.15, 7.277, 17.046], [9.441, 1.845, 12.391], [4.844, 0.93, 22.236], [1.341, 7.618, 23.772], [6.595, 2.046, 21.953], [4.577, 2.098, 16.908], [3.385, 4.484, 19.675], [8.345, 2.363, 23.77], [3.174, 10.499, 19.529], [3.685, 8.67, 19.07], [10.459, 10.598, 17.188], [1.206, 6.219, 20.126], [1.344, 10.058, 23.708], [10.259, 5.386, 16.358], [8.345, 0.933, 22.236], [0.798, 9.053, 14.617], [4.898, 5.96, 20.168], [10.081, 10.713, 19.244], [3.095, 3.512, 23.346], [2.258, 9.003, 16.797], [4.543, 7.32, 16.302], [8.271, 7.826, 14.304], [2.953, 9.856, 14.888], [1.343, 11.038, 20.135], [10.111, 6.179, 10.183], [6.57, 9.902, 16.519], [1.621, 7.306, 12.381], [10.284, 2.127, 18.567], [6.415, 8.604, 19.66], [3.642, 7.987, 13.92], [5.278, 9.853, 12.057], [10.454, 0.271, 13.548], [7.06, 3.28, 13.43], [7.935, 3.455, 19.74], [7.0, 6.75, 16.113]]}, "run_times": ["melt and quench of 2 cells with the learned potential PET-MAD, 64 runs (160 atoms): 1,968 to 5,215 s each on 4 vCPUs (AMD EPYC, Intel Xeon).", "r²SCAN relaxation, 125 runs (160 atoms): 128 to 1,288 s each on 16 vCPUs (AMD EPYC, Intel Xeon).", "HSE06 single point, 4 runs (160 atoms): 514 to 918 s each on 16 vCPUs (AMD EPYC, Intel Xeon)."]}